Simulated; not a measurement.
{"formula": "Ta2Ir2GaSb", "space_group": "I-42d", "property": "infrared spectrum", "method": {"name": "r²SCAN, from the harmonic vibrations at Γ and the Born charges", "program": "dft", "known_error": "In our tests of r²SCAN on 200 measured infrared and Raman lines of 41 crystals, half of the frequencies were within 1.6% and nine in ten within 7%, soft ones worst, but no intensity was compared with a measurement."}, "notes": ["By symmetry, the optical modes are 2A1 + 4B1, seen in Raman spectra alone; 4B2 + 10E, seen in both Raman and infrared spectra; and 3A2, seen in neither.", "Only a few kinds of bond are examined in naming a mode's motion, so it may also stretch others.", "The lines are at their harmonic, transverse frequencies. Stability away from Γ wasn't calculated. Intensities are areas, averaged over directions and for a mole of the formula as it's written. A relative one has the largest as 100, and is null where symmetry forbids the line. Brackets give the direction of the field that is absorbed. Only the main shares of the kinetic energy are given.", "The values leave out spin–orbit coupling.", "The remaining notes are on the crystal's structure and ground state.", "In an intermetallic compound, boride, carbide or silicide of a transition metal, the gap in r²SCAN can be too wide as well as too narrow."], "values": {"infrared_active_lines": 14, "strongest_line_cm-1": 195, "its_intensity_km_per_mol": 693, "total_intensity_km_per_mol": 1905, "highest_polar_longitudinal_frequency_cm-1": 236, "lines": [{"frequency_cm-1": 110, "symmetry": "E (⊥ c)", "relative_intensity": 1, "raman_active": true, "kinetic_energy": "Ir 42%, Sb 32%, Ta 25%"}, {"frequency_cm-1": 115, "symmetry": "E (⊥ c)", "relative_intensity": 0, "raman_active": true, "kinetic_energy": "Ir 76%"}, {"frequency_cm-1": 119, "symmetry": "B1", "relative_intensity": null, "raman_active": true, "kinetic_energy": "Ta 50%, Sb 32%"}, {"frequency_cm-1": 127, "symmetry": "E (⊥ c)", "relative_intensity": 0, "raman_active": true, "kinetic_energy": "Ta 71%"}, {"frequency_cm-1": 130, "symmetry": "E (⊥ c)", "relative_intensity": 2, "raman_active": true, "kinetic_energy": "Ta 44%, Ga 32%, Ir 18%"}, {"frequency_cm-1": 142, "symmetry": "B2 (∥ c)", "relative_intensity": 0, "raman_active": true, "kinetic_energy": "Ir 60%, Sb 29%"}, {"frequency_cm-1": 143, "symmetry": "E (⊥ c)", "relative_intensity": 0, "raman_active": true, "kinetic_energy": "Ta 73%"}, {"frequency_cm-1": 147, "symmetry": "A1", "relative_intensity": null, "raman_active": true, "kinetic_energy": "Ir 68%, Ta 32%"}, {"frequency_cm-1": 148, "symmetry": "A2", "relative_intensity": null, "raman_active": false, "kinetic_energy": "Ir 70%, Ta 30%"}, {"frequency_cm-1": 150, "symmetry": "B1", "relative_intensity": null, "raman_active": true, "kinetic_energy": "Ir 47%, Ga 32%"}, {"frequency_cm-1": 158, "symmetry": "A2", "relative_intensity": null, "raman_active": false, "kinetic_energy": "Ta 64%, Ir 36%"}, {"frequency_cm-1": 163, "symmetry": "A1", "relative_intensity": null, "raman_active": true, "kinetic_energy": "Ta 68%, Ir 32%"}, {"frequency_cm-1": 167, "symmetry": "B2 (∥ c)", "relative_intensity": 31, "raman_active": true, "kinetic_energy": "Ta 57%, Ir 21%, Sb 15%"}, {"frequency_cm-1": 168, "symmetry": "E (⊥ c)", "relative_intensity": 40, "raman_active": true, "kinetic_energy": "Ta 52%, Ga 30%"}, {"frequency_cm-1": 190, "symmetry": "A2", "relative_intensity": null, "raman_active": false, "kinetic_energy": "Ir 94%"}, {"frequency_cm-1": 195, "symmetry": "E (⊥ c)", "relative_intensity": 100, "raman_active": true, "kinetic_energy": "Ga 48%, Ir 36%"}, {"frequency_cm-1": 196, "symmetry": "B2 (∥ c)", "relative_intensity": 32, "raman_active": true, "kinetic_energy": "Ga 73%, Ir 26%"}, {"frequency_cm-1": 204, "symmetry": "E (⊥ c)", "relative_intensity": 34, "raman_active": true, "kinetic_energy": "Ga 46%, Ir 23%, Ta 21%"}, {"frequency_cm-1": 205, "symmetry": "B1", "relative_intensity": null, "raman_active": true, "kinetic_energy": "Ir 40%, Sb 32%, Ga 28%", "motion": "stretches Ir–Sb"}, {"frequency_cm-1": 211, "symmetry": "B2 (∥ c)", "relative_intensity": 26, "raman_active": true, "kinetic_energy": "Ir 52%, Sb 41%", "motion": "stretches Ir–Sb"}, {"frequency_cm-1": 216, "symmetry": "B1", "relative_intensity": null, "raman_active": true, "kinetic_energy": "Ta 36%, Ga 35%, Sb 29%"}, {"frequency_cm-1": 219, "symmetry": "E (⊥ c)", "relative_intensity": 0, "raman_active": true, "kinetic_energy": "Sb 46%, Ta 36%"}, {"frequency_cm-1": 225, "symmetry": "E (⊥ c)", "relative_intensity": 6, "raman_active": true, "kinetic_energy": "Sb 52%, Ta 25%, Ir 22%", "motion": "stretches Ir–Sb"}]}, "structure": {"cell": {"a": 6.103, "c": 12.18}, "sites": [["Ta", "8c", 0, 0, 0.2446], ["Ir", "8d", 0.247, 0.25, 0.125], ["Ga", "4a", 0, 0, 0], ["Sb", "4b", 0, 0, 0.5]], "relaxed_in": "r²SCAN", "starting_structure": "a calculated one from the Open Quantum Materials Database"}, "ground_state": {"method": "r²SCAN", "program": "dft", "energy_above_hull_meV_per_atom": 0, "magnetic_order": "none"}, "notes_on_the_results": {"notes": ["The Born charges, as means over directions and each element's atoms, are 4.23 for Ta, −6.05 for Ir, 1.58 for Ga and 2.05 for Sb."]}, "run_times": {"this_property": ["r²SCAN DFPT Γ-point phonons, permittivity and Born charges with their ground state (12 atoms, 5×5×5 k-mesh, further k-points of its own for the field's response): 98 s on 16 vCPUs (Intel Xeon)."]}}